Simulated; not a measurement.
{"formula": "Sr2CuIn3", "space_group": "Fmmm", "property": "optical response and colour of a metal", "method": {"name": "r²SCAN", "program": "dft", "known_error": "In our tests on 21 metals, its reflectance near 633 nm missed the measured one by 4 percentage points in the median, but by 19 to 28 in copper, TiN and AuAl₂, and in an earlier test by 38 in VN."}, "notes": ["The spectrum is that of independent particles, without local fields or spin–orbit coupling. The free electrons' damping isn't calculated, but taken as 0.1 eV. The transitions between bands are smeared by 0.1 eV, and their lifetimes, which would smooth peaks and dips, are left out.", "A reflectance is a flat surface's at normal incidence, and the colour is that of its mirror reflection in daylight. They and ε are means over polarisations. The film is free-standing and has that mean ε, and the sunlight is AM1.5G. The sphere is far smaller than the wavelength, and a value for a range is a mean over photon energy. The dip is the lowest clear local minimum from 390 to 750 nm, and its place is only rough.", "The lowest plasmon is taken as the first energy at which ε₁ rises through zero with an ε₂ under 2, or under 5 if that zero is sharp. The strongest peak of energy loss can lie far higher. Over 8 eV ε₁ often grazes zero, so the plasmon can be many eV wide, and another zero could have counted. Its energy hasn't been tested against measurement."], "caution": "The crystal's structure or ground state is in some doubt; see the notes after the results.", "structure": {"cell": {"a": 8.248, "b": 9.758, "c": 16.927}, "sites": [["Sr", "8f", 0.25, 0.25, 0.25], ["Sr", "8g", 0.2489, 0, 0], ["Cu", "8i", 0, 0, 0.1672], ["In", "8i", 0, 0, 0.3254], ["In", "16m", 0, 0.2391, 0.0875]], "relaxed_in": "r²SCAN", "starting_structure": "a guess, made by putting other elements into a known structure and scaling its cell"}, "values": {"unscreened_plasma_energy_of_free_electrons_eV": 3.92, "least_unscreened_plasma_energy_over_polarisations_eV": 3.5, "polarisation_of_plasmon_and_onset": "along a", "lowest_plasmon_eV": 10.82, "interband_onset_eV": null, "reflectance_percent": {"450 nm": 44, "550 nm": 49, "633 nm": 60, "650 nm": 61}, "permittivity_at_633_nm": {"ε1": -6.5, "ε2": 14}, "dip_in_reflectance": {"wavelength_nm": 410, "reflectance_percent": 41}, "interband_ε2": {"0.5 eV": 47, "0.75 eV": 31, "1 eV": 26, "1.25 eV": 21, "1.5 eV": 17, "2 eV": 13, "3 eV": 9.0, "5 eV": 4.4}, "plasmonic_quality_−ε1/ε2_at_633_nm": 0.48, "colour_CIELAB": {"L*": 76, "a*": 7, "b*": 7, "C*": 10}, "sunlight_absorbed_by_an_opaque_piece_percent": 39, "daylight_through_a_10_nm_film_percent": 41, "width_of_hyperbolic_range_eV": 0.0, "absorption_of_a_small_sphere_in_water_um2_per_um3": {"400 to 700 nm": 29, "700 to 1350 nm": 6.0}, "mean_interband_ε2_from_800_to_2500_nm": 26}, "ground_state": {"method": "r²SCAN", "program": "dft", "energy_above_hull_meV_per_atom": 78, "magnetic_order": "none"}, "notes_on_the_results": {"notes": ["The free electrons' plasma energy is 3.92 eV (4.6 along a, 3.5 along b and 3.6 along c). The plasmon is given for light polarised along a, where the crystal conducts best. That polarisation's ε₁ first rises through zero at 2.23 eV, but with an ε₂ of 4.4 that is too damped to count as a plasmon. With such a loss a zero counts only if its width is under a fifth of its energy, and this one's width is 0.67 eV. The lowest zero that is sharp, or has little loss, is the plasmon at 10.82 eV.", "Up to 8 eV, the mean ε₂ of the transitions between bands has a local peak of 10 at 3.2 eV. For light polarised along a, the ε₂ of the transitions between bands is already over 1 at 0.3 eV, the lowest energy that is looked at, so no onset is given. A clear window, in which it stays under 1 just above the plasmon, is looked for only where the plasmon lies under 5 eV.", "At 633 nm, depending on the polarisation, it reflects 55% along a, 62% along b and 63% along c, a contrast of 7 points by the unrounded values.", "The absorption of a small sphere of it in water has no strong, clear peak between 0.5 and 5 eV, but rises to 106 μm² per μm³ by 5 eV. The sphere's plasmon needs ε₁ near −3.5 and a small ε₂.", "From 4.10 eV to 5.27 eV, ε₁ is negative for one polarisation and positive for another, and that is the widest of several such stretches. But to count as hyperbolic it has to be larger in size than ε₂ in both, and no such range is 0.05 eV wide. Within that stretch it comes nearest at 4.76 eV, where ε is 1.7 + 4.1i along a, −4.1 + 5.2i along b and −4.0 + 4.8i along c.", "The remaining notes are on the crystal's structure and ground state.", "Another structure of this formula, one from Alexandria in space group Cm, lies 28 meV per atom below the crystal."]}, "run_times": {"this_property": ["r²SCAN single point with independent-particle optics (12 atoms, 189 k-points, 193 bands, k·p interpolation between the k-points): 5.4 min on 4 vCPUs (Intel Xeon)."]}}